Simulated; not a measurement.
{"material": "amorphous SiO₂/largely crystalline HfO₂ with an oxide layer of 50% Ce and 50% Ga", "family": "dipole layers between amorphous silica and largely crystalline hafnia", "design": {"dopant": "Ce", "codopant": "Ga", "share": 50}, "added_cations_1e14_per_cm2": {"Ce": 3.63, "Ga": 3.63}, "method": "Learned potentials made this structure. NEP89 quenched the two films, and PET-MAD relaxed them, and then, with every mass set to 25 u, melted the middle of the stack at 5000 K, held it at 3200 K for 4.5 ps, cooled it to 1400 K in 9 ps and then to 100 K, and relaxed it. r²SCAN at 500 eV (PAW, Γ point, dipole correction) then relaxed it for up to 12 steps, towards 0.12 eV/Å. Atoms tagged 0 stayed where the potentials put them, and those tagged 2 moved as one body. The undoped stacks' and crystalline oxides' values were calculated beforehand in the DFT code, with the same PAW files. A threshold shift is the vacuum step of a blank, which is the same stack with a layer of HfO₂, less this stack's.", "check_against_measurements": "This method missed its check: for six elements, differences between mean shifts were 0.32 V off, where 0.25 was allowed and predicting no change gives 0.44. That supports a large change's direction, and not its size. The other quantities are unchecked. No measured shift was compared for Ce. No measured shift was compared for Ga.", "limits": "There is no silicon channel, gate metal or fixed charge, and the layer was put at the interface by hand. The potentials have no explicit long-range electrostatics. PET-MAD's energies favour large dipoles more than r²SCAN's do, so it probably exaggerates differences between layers. The slab's free faces can set its gap. The melt's height is fixed by an assumed volume for each oxide, which the added thickness mostly repeats.", "note": "This is one small glass. Its step scatters from glass to glass by 0.6 to 1.2 V, depending on the layer, so only the mean of many is a prediction. A state's shares are as the DFT code divides it among the atoms, and another division would give other shares.", "zero_of_the_shifts": "The blank only adds HfO₂ to HfO₂, which should shift nothing, yet its vacuum step lies 0.26 ± 0.05 V from that of the stack with no layer, for an unknown cause. So the zero of these shifts is unsure by about that much, and those from the blank were mostly more negative than the measured ones. This layer's mean shift is negative from the blank and positive from the stack with no layer, so the calculation doesn't show which way it moves a threshold.", "threshold_shift_of_all_cells_V": {"mean": -0.253, "standard_error": 0.059, "cells": 126, "mean_from_the_stack_with_no_layer": 0.024}, "r2SCAN": {"vacuum_step_hafnia_less_silica_eV": -1.28, "slab_gap_eV": 1.566, "highest_filled_state_shares": {"Si": 0.0, "O": 0.92, "Hf": 0.03, "Ga": 0.0, "Ce": 0.04}, "lowest_empty_state_shares": {"Si": 0.0, "O": 0.04, "Hf": 0.0, "Ga": 0.0, "Ce": 0.96}, "threshold_shift_V": -0.2, "largest_force_left_eV_per_angstrom": 0.098, "dopants": {"Ce": {"effective_coordination_number": 5.27, "oxygen_bond_angstrom": 2.257, "share_of_its_oxygens_on_Si": 0.45, "share_of_its_oxygens_on_Hf": 0.59}, "Ga": {"effective_coordination_number": 3.8, "oxygen_bond_angstrom": 1.829, "share_of_its_oxygens_on_Si": 0.53, "share_of_its_oxygens_on_Hf": 0.4}}, "Si_O_Si_bridges": 41, "oxygens_on_one_Si": 14, "O_O_bonds": 0}, "structure_from_the_learned_potentials": {"cell_angstrom": [10.5, 10.5, 29.0], "elements": "Si O Si O O O O O O Si O O Si O O O Si O O O Si O O O Si O O O O O Si O Si Si Si Si Si Si O O O O O Si Si O O O Si O O Si O Si Si O O Si O Si O O O O Si O O O O O Si O O Hf O O O O O O O O Hf Hf O Hf O O Hf O O O O O O O O O Hf Hf Hf Hf Hf Hf Hf O Hf O O O O O Hf Hf Hf Hf O O O Hf O O O Hf O O O Hf O O O O O Hf Hf O O O O Hf O Hf O O O O O O O O O O Ga O Ga O O Ce Ga Ce O Ce Ga O Ce O", "tags": "0010100110000100011111110000010100001110001101101101011001100100011011102112212211121121212121122212121112211112112122112222112222121221121212211111111111111111111111", "positions_angstrom": [[4.132, 8.754, 6.003], [2.688, 8.373, 5.301], [7.55, 0.416, 14.02], [7.721, 10.191, 6.364], [7.906, 8.357, 12.569], [3.812, 10.216, 6.611], [1.936, 1.716, 6.121], [4.12, 1.254, 15.485], [2.785, 2.774, 17.902], [5.612, 3.394, 6.715], [0.353, 2.418, 8.211], [10.269, 0.332, 6.717], [8.254, 7.881, 8.538], [9.389, 2.444, 10.387], [8.756, 3.938, 7.973], [3.432, 5.638, 8.421], [9.342, 2.672, 8.805], [4.463, 2.656, 10.413], [2.23, 6.987, 18.108], [6.997, 3.416, 10.576], [2.208, 8.704, 13.788], [5.208, 5.292, 10.384], [9.118, 3.29, 12.701], [1.47, 6.434, 10.159], [0.407, 1.832, 6.673], [3.043, 1.366, 8.391], [9.001, 9.326, 8.521], [4.945, 4.82, 6.292], [0.233, 7.231, 5.622], [1.265, 7.988, 14.906], [9.237, 6.753, 6.061], [3.744, 7.552, 9.956], [8.638, 3.799, 6.346], [2.546, 6.866, 9.046], [3.883, 5.871, 6.866], [1.753, 7.31, 6.148], [1.056, 6.729, 11.723], [0.154, 6.939, 15.5], [2.549, 0.874, 11.022], [9.83, 2.774, 5.846], [2.514, 5.866, 5.971], [5.71, 3.415, 8.319], [0.084, 1.006, 12.151], [1.681, 1.004, 12.425], [7.04, 8.724, 6.145], [3.835, 6.08, 12.312], [2.109, 3.323, 10.33], [8.46, 1.379, 8.327], [5.608, 3.746, 9.891], [8.014, 1.005, 12.554], [4.424, 7.41, 6.891], [8.522, 7.227, 11.569], [5.634, 8.903, 5.341], [4.634, 6.734, 11.061], [9.26, 1.877, 11.901], [9.16, 6.843, 7.684], [8.917, 5.226, 5.633], [2.97, 2.025, 9.909], [7.992, 7.43, 10.033], [3.354, 1.25, 6.822], [6.888, 8.104, 7.667], [10.111, 7.405, 11.6], [7.098, 3.296, 6.05], [4.581, 2.198, 6.311], [8.854, 0.055, 7.477], [2.045, 2.402, 13.191], [6.201, 9.865, 13.739], [1.863, 7.658, 7.768], [8.027, 5.825, 12.064], [5.568, 7.87, 11.749], [6.387, 8.255, 13.117], [8.114, 7.74, 5.398], [9.096, 1.56, 23.645], [3.145, 2.942, 15.814], [7.595, 6.799, 18.108], [6.287, 1.558, 23.695], [9.097, 5.062, 23.642], [10.29, 5.497, 18.937], [1.357, 3.309, 21.883], [3.852, 8.559, 23.646], [2.801, 10.326, 17.982], [0.59, 3.197, 18.857], [1.384, 8.857, 18.294], [10.391, 10.307, 23.271], [8.077, 1.589, 20.061], [3.934, 3.346, 19.526], [3.847, 1.565, 23.641], [5.107, 5.161, 19.658], [7.724, 1.56, 22.172], [0.807, 5.587, 16.188], [3.888, 6.808, 21.686], [3.186, 1.557, 20.13], [9.103, 8.561, 23.645], [8.785, 3.707, 15.346], [2.612, 4.989, 19.854], [3.844, 5.063, 23.646], [6.286, 5.058, 23.696], [3.882, 3.316, 21.686], [6.489, 5.022, 18.19], [5.141, 6.809, 23.272], [6.459, 8.565, 18.154], [2.476, 5.06, 22.17], [9.19, 3.347, 19.439], [9.0, 6.845, 19.557], [3.866, 6.802, 19.396], [6.607, 3.31, 21.882], [10.394, 6.809, 23.267], [9.418, 1.504, 18.061], [7.836, 8.653, 20.036], [10.263, 8.42, 19.362], [0.671, 0.231, 19.411], [9.133, 3.308, 21.688], [1.524, 4.91, 18.007], [1.046, 1.455, 17.818], [7.724, 5.06, 22.171], [3.992, 10.253, 19.584], [9.136, 10.308, 21.688], [1.037, 5.06, 23.693], [5.077, 8.417, 19.613], [9.222, 10.328, 19.537], [1.037, 1.558, 23.699], [6.293, 8.561, 23.697], [6.61, 10.308, 21.879], [5.136, 3.31, 23.269], [6.087, 4.598, 16.174], [1.163, 5.297, 12.506], [6.612, 6.811, 21.885], [5.144, 10.308, 23.27], [1.36, 10.31, 21.883], [3.887, 10.306, 21.688], [9.809, 6.243, 14.334], [9.137, 6.811, 21.685], [5.118, 6.798, 17.617], [2.479, 8.561, 22.172], [2.473, 1.56, 22.172], [3.355, 4.863, 16.844], [5.539, 2.973, 18.408], [1.363, 6.811, 21.877], [2.629, 8.62, 20.027], [10.387, 3.308, 23.272], [9.901, 7.796, 16.64], [7.729, 8.56, 22.173], [1.044, 8.558, 23.694], [1.183, 2.655, 15.947], [7.946, 3.596, 17.912], [1.953, 10.263, 13.43], [5.746, 9.383, 16.515], [8.719, 10.088, 14.737], [3.508, 4.332, 14.384], [7.913, 5.014, 20.039], [3.679, 8.665, 14.512], [7.011, 1.556, 15.102], [7.478, 4.159, 12.146], [0.534, 10.168, 16.831], [9.394, 9.549, 16.296], [5.818, 0.193, 18.829], [6.036, 7.222, 14.302], [7.024, 1.514, 17.659], [7.011, 3.5, 14.955], [4.555, 6.123, 15.425], [1.985, 7.882, 12.412], [10.454, 4.166, 14.395], [4.705, 10.059, 15.21], [8.183, 9.798, 17.732], [3.093, 4.095, 12.176], [6.214, 3.888, 13.398]]}, "structure_after_r2SCAN": {"cell_angstrom": [10.5, 10.5, 29.0], "elements": "Si O Si O O O O O O Si O O Si O O O Si O O O Si O O O Si O O O O O Si O Si Si Si Si Si Si O O O O O Si Si O O O Si O O Si O Si Si O O Si O Si O O O O Si O O O O O Si O O Hf O O O O O O O O Hf Hf O Hf O O Hf O O O O O O O O O Hf Hf Hf Hf Hf Hf Hf O Hf O O O O O Hf Hf Hf Hf O O O Hf O O O Hf O O O Hf O O O O O Hf Hf O O O O Hf O Hf O O O O O O O O O O Ga O Ga O O Ce Ga Ce O Ce Ga O Ce O", "tags": "0010100110000100011111110000010100001110001101101101011001100100011011102112212211121121212121122212121112211112112122112222112222121221121212211111111111111111111111", "positions_angstrom": [[4.132, 8.754, 6.003], [2.688, 8.373, 5.301], [7.476, 0.493, 13.813], [7.721, 10.191, 6.364], [7.909, 8.394, 12.507], [3.812, 10.216, 6.611], [1.936, 1.716, 6.121], [4.103, 1.379, 15.278], [2.734, 2.71, 17.579], [5.612, 3.394, 6.715], [0.353, 2.418, 8.211], [10.269, 0.332, 6.717], [8.254, 7.881, 8.538], [9.442, 2.498, 10.376], [8.756, 3.938, 7.973], [3.432, 5.638, 8.421], [9.342, 2.672, 8.805], [4.46, 2.669, 10.406], [2.059, 6.997, 17.839], [7.021, 3.464, 10.471], [2.219, 8.78, 13.704], [5.151, 5.293, 10.41], [8.965, 3.298, 12.676], [1.507, 6.397, 10.161], [0.407, 1.832, 6.673], [3.043, 1.366, 8.391], [9.001, 9.326, 8.521], [4.945, 4.82, 6.292], [0.233, 7.231, 5.622], [1.42, 8.049, 14.922], [9.237, 6.753, 6.061], [3.74, 7.599, 9.908], [8.638, 3.799, 6.346], [2.546, 6.866, 9.046], [3.883, 5.871, 6.866], [1.753, 7.31, 6.148], [1.016, 6.771, 11.678], [0.149, 7.108, 15.354], [2.526, 0.929, 11.039], [9.83, 2.774, 5.846], [2.514, 5.866, 5.971], [5.71, 3.415, 8.319], [0.109, 1.208, 12.259], [1.709, 1.107, 12.461], [7.04, 8.724, 6.145], [3.795, 6.23, 12.286], [2.114, 3.352, 10.295], [8.46, 1.379, 8.327], [5.59, 3.76, 9.87], [7.979, 0.993, 12.335], [4.424, 7.41, 6.891], [8.508, 7.242, 11.53], [5.634, 8.903, 5.341], [4.624, 6.797, 11.021], [9.238, 1.928, 11.862], [9.16, 6.843, 7.684], [8.917, 5.226, 5.633], [2.97, 2.04, 9.896], [7.927, 7.395, 10.011], [3.354, 1.25, 6.822], [6.888, 8.104, 7.667], [10.088, 7.439, 11.433], [7.098, 3.296, 6.05], [4.581, 2.198, 6.311], [8.854, 0.055, 7.477], [2.207, 2.444, 13.261], [6.149, 9.948, 13.549], [1.863, 7.658, 7.768], [8.084, 5.834, 12.091], [5.596, 7.925, 11.641], [6.381, 8.32, 13.021], [8.114, 7.74, 5.398], [8.92, 1.582, 23.343], [2.974, 3.0, 15.502], [7.458, 6.83, 17.81], [6.111, 1.58, 23.394], [8.92, 5.084, 23.341], [10.078, 5.45, 18.609], [1.181, 3.331, 21.582], [3.676, 8.58, 23.344], [2.679, 10.301, 17.669], [0.519, 3.196, 18.682], [1.205, 8.87, 17.98], [10.215, 10.329, 22.97], [7.898, 1.608, 19.763], [3.768, 3.366, 19.236], [3.671, 1.587, 23.339], [4.925, 5.203, 19.354], [7.548, 1.582, 21.871], [0.665, 5.69, 15.968], [3.712, 6.83, 21.385], [2.956, 1.575, 19.818], [8.926, 8.583, 23.344], [8.486, 4.135, 15.089], [2.44, 5.01, 19.567], [3.668, 5.084, 23.345], [6.11, 5.08, 23.395], [3.706, 3.338, 21.385], [6.359, 5.041, 17.956], [4.965, 6.831, 22.97], [6.328, 8.594, 17.934], [2.299, 5.082, 21.869], [9.073, 3.369, 19.144], [8.865, 6.864, 19.257], [3.677, 6.837, 19.119], [6.431, 3.331, 21.581], [10.218, 6.831, 22.966], [9.316, 1.564, 17.846], [7.667, 8.668, 19.732], [10.122, 8.435, 19.135], [0.547, 0.206, 19.123], [8.957, 3.33, 21.387], [1.366, 4.886, 17.725], [0.981, 1.485, 17.612], [7.548, 5.082, 21.87], [3.816, 10.271, 19.299], [8.96, 10.33, 21.386], [0.861, 5.082, 23.392], [4.908, 8.444, 19.343], [9.096, 10.361, 19.29], [0.86, 1.58, 23.398], [6.117, 8.583, 23.396], [6.434, 10.33, 21.578], [4.96, 3.332, 22.968], [5.842, 4.611, 15.975], [1.12, 5.352, 12.474], [6.436, 6.832, 21.584], [4.968, 10.33, 22.969], [1.184, 10.332, 21.582], [3.71, 10.328, 21.387], [9.793, 6.59, 14.128], [8.96, 6.833, 21.384], [4.965, 6.881, 17.346], [2.303, 8.582, 21.87], [2.297, 1.582, 21.871], [3.187, 4.876, 16.644], [5.44, 2.989, 18.242], [1.187, 6.833, 21.576], [2.458, 8.642, 19.728], [10.211, 3.33, 22.97], [9.932, 7.964, 16.521], [7.552, 8.582, 21.872], [0.867, 8.58, 23.393], [0.985, 2.919, 15.8], [7.802, 3.597, 17.625], [1.917, 10.336, 13.431], [5.722, 9.548, 16.308], [8.643, 10.181, 14.533], [3.448, 4.495, 14.22], [7.736, 5.041, 19.736], [3.737, 8.747, 14.289], [6.955, 1.672, 14.85], [7.405, 4.215, 12.047], [0.441, 10.314, 16.517], [9.293, 9.685, 16.099], [5.669, 0.228, 18.623], [6.027, 7.297, 14.209], [6.858, 1.526, 17.443], [6.78, 3.596, 14.738], [4.407, 6.254, 15.248], [1.892, 7.969, 12.353], [10.24, 4.407, 14.233], [4.67, 10.188, 15.008], [8.066, 9.86, 17.501], [3.137, 4.192, 12.083], [6.0, 3.939, 13.151]]}, "run_times": ["melt and quench of 2 cells with the learned potential PET-MAD, 64 runs (166 atoms): 2,570 to 5,156 s each on 4 vCPUs (AMD EPYC, Intel Xeon).", "r²SCAN relaxation, 128 runs (166 atoms): 388 to 4,850 s each on 16 vCPUs (AMD EPYC, Intel Xeon).", "HSE06 single point, 4 runs (166 atoms): 879 to 1,239 s each on 16 vCPUs (AMD EPYC, Intel Xeon)."]}